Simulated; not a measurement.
{"material": "amorphous Si₆₆Al₁₇B₁₇ oxynitride with 54% N", "nominal_atomic_percent": {"Al": 6.96, "B": 6.96, "N": 31.88, "O": 27.15, "Si": 27.04}, "how_its_cells_were_made": "The learned potential PET-MAD-S 1.6 cooled 6 melts of about 100 atoms (starting temperature 3700 to 4300 K) at 100 to 120 K/ps, with its pressure corrected to DFT's, to 45% of their starting temperature, and then to 300 K in a few ps. VASP, in r²SCAN+rVV10 without spin, then relaxed each glass's atoms and volume at 0 K. Springs kept the hot anions from pairing. So fast a quench leaves more disorder than a real glass has, and the composition may really crystallise or unmix.", "caution": "Some of these results are doubtful; see the notes after them.", "cell": "Number 3 of 6. One cell's values scatter about the glass's.", "atoms_in_the_cell": {"Al": 7, "B": 7, "N": 32, "O": 27, "Si": 27}, "structure": {"method": "A learned potential's quench, last relaxed in r²SCAN+rVV10 by our DFT code.", "cubic_cell_side_angstrom": 10.542, "positions_angstrom": {"Al": [[0.32, 7.87, 9.43], [2.2, 2.06, 3.78], [7.26, 4.01, 5.36], [4.91, 6.13, 5.87], [4.92, 7.76, 8.32], [9.62, 8.27, 7.08], [2.87, 9.53, 2.53]], "B": [[3.34, 8.42, 5.11], [1.88, 2.5, 5.99], [6.94, 1.44, 4.05], [3.02, 7.27, 2.81], [7.66, 7.4, 3.61], [6.4, 6.34, 10.06], [1.68, 10.05, 0.24]], "N": [[5.49, 6.19, 7.55], [0.87, 6.17, 5.4], [7.52, 2.45, 0.27], [0.97, 7.89, 7.57], [8.96, 2.25, 6.26], [9.2, 1.63, 8.61], [9.02, 4.14, 9.24], [0.91, 2.71, 5.0], [3.97, 1.01, 7.78], [1.08, 3.98, 9.67], [5.98, 5.31, 4.66], [3.55, 9.0, 8.59], [2.36, 5.95, 2.92], [3.74, 7.93, 1.79], [10.34, 4.4, 7.18], [9.77, 10.12, 3.26], [9.03, 5.04, 0.94], [7.39, 6.51, 2.65], [3.41, 7.22, 5.98], [9.31, 8.19, 1.06], [2.24, 3.03, 7.25], [7.44, 7.16, 10.51], [4.73, 5.4, 2.0], [2.46, 8.17, 3.86], [7.9, 10.21, 10.02], [9.24, 9.88, 6.28], [1.3, 9.56, 1.56], [2.89, 0.47, 0.06], [9.03, 4.49, 4.83], [1.1, 9.5, 9.61], [3.9, 9.66, 5.29], [6.47, 4.92, 9.79]], "O": [[4.94, 2.18, 1.12], [6.38, 8.72, 8.36], [9.69, 1.07, 0.94], [7.45, 0.34, 4.69], [7.08, 0.55, 7.54], [0.33, 6.36, 10.13], [2.24, 5.56, 7.75], [5.06, 3.57, 7.5], [2.77, 3.39, 1.3], [9.22, 8.24, 8.84], [3.35, 0.77, 2.69], [1.08, 1.68, 2.48], [3.35, 3.44, 3.67], [6.75, 3.87, 2.29], [5.42, 0.19, 9.77], [8.0, 8.37, 4.33], [9.29, 2.18, 3.48], [6.76, 1.23, 2.68], [2.89, 1.59, 5.42], [5.11, 6.98, 10.09], [1.83, 10.34, 6.93], [3.01, 5.67, 0.1], [9.04, 6.79, 6.4], [3.62, 3.2, 9.5], [0.0, 7.49, 3.12], [6.59, 2.55, 4.69], [7.44, 4.14, 7.22]], "Si": [[4.16, 6.58, 0.84], [8.67, 0.81, 7.11], [1.9, 9.25, 8.12], [9.77, 2.92, 4.88], [3.47, 1.58, 1.25], [6.65, 10.23, 8.82], [2.61, 4.12, 10.34], [8.66, 1.23, 10.22], [3.92, 0.03, 9.21], [8.72, 9.91, 4.64], [3.78, 2.69, 7.95], [6.15, 5.23, 2.98], [3.31, 0.25, 6.33], [6.47, 2.39, 1.61], [6.1, 4.72, 8.07], [3.31, 4.56, 2.57], [7.88, 4.09, 10.45], [8.33, 8.6, 10.21], [9.87, 5.48, 5.92], [8.49, 6.63, 1.24], [10.41, 8.88, 2.2], [1.92, 6.72, 6.67], [1.24, 6.82, 3.92], [10.21, 4.9, 10.15], [9.08, 3.25, 7.76], [1.27, 4.24, 7.95], [10.11, 1.16, 2.52]]}}, "density": {"method": "The volume that VASP's r²SCAN+rVV10 gave after the learned potential's quench.", "known_error": "It was 4% from the measured density (root mean square) in 45 oxide glasses and dense films.", "g_per_cm3": 2.7}, "thermal_conductivity": {"method": "Calculated by the harmonic theory of Allen and Feldman, in r²SCAN+rVV10 without spin, by our plane-wave PAW DFT code. That relaxed the cell's atoms again at its volume, to 0.003 eV/Å, and found its force constants by perturbation theory, at 500 eV and Γ. They were interpolated to 4×4×4 wavevectors, with the long-ranged forces of the Born charges. A mode's diffusivity sums its couplings to the others by the heat flux, and we gave that sum's delta function a Gaussian's standard deviation of 1.8 meV, which is four spacings of the lower half of the modes. The modes have Bose–Einstein statistics, and the structure is frozen at every temperature. Anharmonicity, the long free paths of sound waves, any electrons' heat and a film's interfaces are left out.", "known_error": "It usually reads low, and it failed its check on films. For about 55 bulk oxide glasses at room temperature, it gave a median 0.8 of the measured value, and 0.65 to 1.1 for eight in ten. About a quarter of those were measured as diffusivities, which we multiplied by our own heat capacities. For 19 oxide and nitride films the median was 0.8 too, but that range was 0.5 to 1.6, and it predicted the changes between one laboratory's films no better than assuming none. In–Zn and In–Ga–Zn oxides read 0.45 to 0.75, and no oxide of Hf or Zr could be checked. Other temperatures are nearly unchecked, and the cold values can be much lower still, as Si₃N₄'s was at 100 K.", "cautions": ["Some of these results are doubtful; see the notes after them."], "at_300_k_w_per_m_k": 1.14, "along_x_y_and_z_at_300_k_w_per_m_k": [1.07, 1.21, 1.15], "by_temperature_w_per_m_k": {"100 K": 0.46, "150 K": 0.709, "200 K": 0.895, "250 K": 1.03, "300 K": 1.14, "400 K": 1.28, "500 K": 1.37, "600 K": 1.43}, "notes_on_the_results": {"cautions": ["In this cell, halving or doubling the Gaussian changes the value at 100 K by 10%."]}}, "dielectric_response": {"method": "Perturbation theory in r²SCAN+rVV10 by our DFT code, on a shifted 2×2×2 mesh, with the ions' part from the harmonic modes at Γ. One soft mode can dominate that part in a cell.", "known_error": "These weren't themselves checked against measurements. In 356 oxide cells both constants were a median 2% above those of a method in VASP, whose static constant erred by about 25% against measured oxides. That one was 1.6 to 1.8 times too high for five of nine films with much La or Zr, and only 0.4 to 0.6 of the four highest measured constants, those of Nb₂O₅, SrTa₂O₆, LaLuO₃ and a bismuth borate.", "electronic_dielectric_constant": 3.2, "static_dielectric_constant": 6.82, "mean_born_charges_e": {"Al": 2.76, "B": 2.02, "N": -2.19, "O": -1.89, "Si": 3.25}}, "notes_on_the_results": {"caution": ["In this cell, as last relaxed in r²SCAN+rVV10 by our DFT code, boron has only two neighbours within 2 Å at 1 of 7 sites. The learned potential's fast quench often leaves such atoms, which a real glass needn't have. In r²SCAN+rVV10, cells with them typically have a harmonic mode at 1,800 to 2,100 cm⁻¹, which cells without them lack."]}, "run_times": ["r²SCAN+rVV10 relaxation, perturbation theory with a field and Allen–Feldman sums in our DFT code (100 atoms): 333 s on 16 vCPUs (AMD EPYC)."]}